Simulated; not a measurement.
{"formula": "TaSe3", "space_group": "Pmmn", "property": "relaxed structure and formation energy", "method": {"name": "r²SCAN+rVV10", "program": "dft", "known_error": "On layered crystals in our tests, it missed measured formation enthalpies by 0.08 eV per atom and volumes by 1.9% on average. Its competing phases and elements may have used any of our builds. Put on one zero, their energies agreed within 0.13 meV per atom in nine of ten, but about one magnetic run in fifty ended in another state."}, "notes": ["The values with spin–orbit coupling rest on a further run, with no atom moved. All the others leave it out.", "The hull is built from a list of measured and predicted phases of these elements, in the same method. Most of those were relaxed by a learned potential and then loosely by DFT, which in a few left the potential's cell as it was.", "In our tests the cohesive energies of 22 transition metals missed by 0.4 eV per atom on average, and a compound carries its elements' errors in proportion.", "The states at the Fermi level are averaged over about 0.1 eV.", "A label such as Se1 counts that element's sites, in the structure's order.", "The formation energy is relative to bcc Ta and trigonal Se."], "caution": "Some of these results are doubtful; see the notes after them.", "structure": {"origin_choice": 2, "cell": {"a": 3.416, "b": 8.021, "c": 6.642}, "sites": [["Ta", "2a", 0.25, 0.25, 0.012], ["Se", "2b", 0.25, 0.75, 0.6977], ["Se", "4e", 0.25, 0.5665, 0.1955]], "relaxed_in": "r²SCAN+rVV10", "before_relaxation": {"source": "a calculated one from the Alexandria database", "space_group": "Pmmn", "origin_choice": 2, "cell": {"a": 3.432, "b": 8.07, "c": 7.135}, "sites": [["Ta", "2a", 0.25, 0.25, 0.0134], ["Se", "2b", 0.25, 0.75, 0.7139], ["Se", "4e", 0.25, 0.5668, 0.1836]]}}, "values": {"formation_energy_eV_per_atom": -0.673, "energy_above_hull_meV_per_atom": 89, "cohesive_energy_eV_per_atom": 4.78, "band_gap_eV": 0.0, "states_at_fermi_level_per_eV_per_atom": 0.37, "unenhanced_sommerfeld_coefficient_mJ_per_K2_per_mol_of_atoms": 0.86, "density_g_per_cm3": 7.63, "volume_Å3_per_atom": 22.75, "magnetic_order": "none", "formation_energy_with_spin_orbit_eV_per_atom": -0.673, "band_gap_with_spin_orbit_eV": 0.0, "states_at_fermi_level_with_spin_orbit_per_eV_per_atom": 0.35, "dimensions_of_bonding": 2, "is_polar": false, "nearest_neighbours_Å": {"Ta–Se": 2.58}, "neighbours": {"Ta": "8 Se (2 at 2.58, 4 at 2.64 and 2 at 2.82 Å)", "Se1": "2 Ta at 2.58 Å (83° apart) and 4 Se at 3.14 Å", "Se2": "3 Ta (2 at 2.64 and 1 at 2.82 Å) and 3 Se (1 at 2.94 and 2 at 3.14 Å)"}, "shortest_distances_of_other_pairs_Å": {"Ta–Ta": 3.42}, "lowest_mixture_of_other_formulas": [{"formula": "Ta2Se9", "space_group": "P-1", "share_of_atoms": 0.55, "formation_energy_eV_per_atom": -0.524, "structure_is_by_analogy": true}, {"formula": "TaSe2", "space_group": "P6_3/mmc", "share_of_atoms": 0.45, "formation_energy_eV_per_atom": -0.938, "structure_is_from": "the Materials Project"}], "energy_above_that_mixture_meV_per_atom": 37}, "measured": ["Measured on TaSe3 (P21/m): band gap 0 eV (a metal, no gap)."], "notes_on_the_results": {"notes": ["DFT reaches this structure both by itself and after a learned potential has taken the relaxation's first steps. No distortion of lower symmetry was looked for, except any that an order of spins or orbitals brings, so the crystal may be unstable against one.", "In a separate calculation of its elastic constants at 0 K, a strain lowered the structure's energy, so it came out mechanically unstable. These values are for it undistorted.", "Through its 8 Se, Ta shares faces with 2 Ta, and edges with 4 Ta.", "The strongest bonds, judged by their lengths, form layers, and the shortest contact between those is Se–Se at 3.65 Å.", "The crystal lies 89 meV per atom above another structure of this formula, one from the Materials Project in space group P2_1/m. That structure has a formation energy of −0.762 eV per atom and 21.9 Å³ per atom, and is listed with 16 atoms in its primitive cell. On its own mesh of k-points, that structure's gap is zero in r²SCAN+rVV10.", "No lower state came from starting with parallel or opposed spins."]}, "run_times": {"relaxation_and_ground_state": ["The learned potential PET-MAD, first guess at the structure, which DFT may not use (8 atoms): 15 s on 4 vCPUs (AMD EPYC).", "r²SCAN+rVV10 single point, 9 runs (8 atoms): from 9 s (200 k-points, light settings) to 22 s (200 k-points, spin-polarised, light settings) on 4 vCPUs (AMD EPYC), summing to 2.2 min.", "r²SCAN+rVV10 single point, 4 runs (16 atoms, spin-polarised, light settings): from 12 s to 17 s (both of those: 96 k-points) on 16 vCPUs (AMD EPYC), summing to 57 s.", "r²SCAN+rVV10 relaxation, 2 runs (8 atoms): 13 s (192 k-points, 9 steps) and 13 s (480 k-points, 5 steps) on 16 vCPUs (AMD EPYC).", "r²SCAN+rVV10 relaxation, 2 runs (8 atoms): 16 s (72 k-points, 5 steps) and 17 s (84 k-points, 6 steps) on 4 vCPUs (AMD EPYC).", "r²SCAN+rVV10 single point with band energies (8 atoms, 240 k-points, bands at 226 k-points): 9 s on 16 vCPUs (AMD EPYC).", "r²SCAN+rVV10 single point with density of states (8 atoms, 108 k-points, 864-point k-mesh for the density of states): 11 s on 16 vCPUs (AMD EPYC).", "r²SCAN+rVV10+SOC single point with density of states (8 atoms, 108 k-points, 864-point k-mesh for the density of states): 18 s on 16 vCPUs (AMD EPYC).", "Together these used 44 vCPU-minutes."]}}